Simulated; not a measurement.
{"formula": "RbNaMgP2O7", "space_group": "Pna2_1", "property": "relaxed structure and formation energy", "method": {"name": "r²SCAN", "program": "dft", "known_error": "On oxides and halides in our tests, it missed measured formation enthalpies by 0.07 eV per atom and volumes by 1% on average. Its competing phases and elements may have used any of our builds. Put on one zero, their energies agreed within 0.13 meV per atom in nine of ten, but about one magnetic run in fifty ended in another state."}, "notes": ["A learned potential took the relaxation's first steps, and DFT finished it. No distortion of lower symmetry was looked for, except any that an order of spins or orbitals brings, so the crystal may be unstable against one.", "The hull is built from a list of measured and predicted phases of these elements, in the same method. Most of those were relaxed by a learned potential and then loosely by DFT, which in a few left the potential's cell as it was.", "A label such as P1 counts that element's sites, in the structure's order.", "The gap in r²SCAN is typically 20 to 30% too narrow, by our tests."], "values": {"formation_energy_eV_per_atom": -2.616, "energy_above_hull_meV_per_atom": 0, "cohesive_energy_eV_per_atom": 5.13, "band_gap_eV": 5.07, "gap_is_direct": true, "least_direct_gap_eV": 5.07, "density_g_per_cm3": 2.83, "volume_Å3_per_atom": 14.97, "magnetic_order": "none", "dimensions_of_bonding": 3, "is_polar": true, "nearest_neighbours_Å": {"P–O": 1.5, "Mg–O": 1.95, "Na–O": 2.26, "Rb–O": 2.9}, "neighbours": {"Rb": "9 O at 2.90 to 3.62 Å [1 more O at 3.73 Å]", "Na": "6 O at 2.26 to 2.65 Å", "Mg": "5 O at 1.95 to 2.07 Å [MgO₅ square pyramid]", "P1 and P2": "4 O at 1.50 to 1.65 Å", "O1": "1 P at 1.50 Å, 1 Na at 2.26 Å and 2 Rb at 2.98 and 3.09 Å", "O2, O3, O6 and O7": "1 P at 1.51 to 1.53 Å, 1 Mg at 1.95 to 2.07 Å, 1 Na at 2.49 to 2.65 Å and 1 Rb at 2.90 to 3.10 Å", "O4": "2 P at 1.62 and 1.65 Å (120° apart) and 2 Rb at 3.18 and 3.62 Å", "O5": "1 P at 1.52 Å, 1 Mg at 2.06 Å, 1 Na at 2.35 Å and 1 Rb at 3.38 Å"}, "shortest_distances_of_other_pairs_Å": {"Na–Mg": 3.42, "Rb–P": 3.53}, "lowest_mixture_of_other_formulas": [{"formula": "Na2MgP2O7", "space_group": "P-1", "share_of_atoms": 0.5, "formation_energy_eV_per_atom": -2.596, "structure_is_by_analogy": true}, {"formula": "Rb2MgP2O7", "space_group": "Pnma", "share_of_atoms": 0.5, "formation_energy_eV_per_atom": -2.621, "structure_is_from": "OQMD"}], "energy_above_that_mixture_meV_per_atom": -7}, "measured": ["Measured at 298 K: a = 14.716 Å, b = 5.161 Å and c = 9.514 Å (Zhao et al., Journal of the American Chemical Society, 2018; COD 4127085). The relaxed volume is 0.5% smaller. In the measured cell, the relaxed fractional coordinates put every atom within 0.04 Å of its measured place.", "Measured: volume 15.06 Å³/atom (298 K, diffraction)."], "structure": {"cell": {"a": 14.702, "b": 5.161, "c": 9.472}, "sites": [["Rb", "4a", 0.0929, 0.0126, 0], ["Na", "4a", 0.1471, 0.5453, 0.3319], ["Mg", "4a", 0.1835, 0.0073, 0.5854], ["P", "4a", 0.0531, 0.4863, 0.6161], ["P", "4a", 0.2164, 0.4978, 0.7757], ["O", "4a", 0.0458, 0.5252, 0.1527], ["O", "4a", 0.0847, 0.7421, 0.5531], ["O", "4a", 0.0873, 0.2633, 0.5246], ["O", "4a", 0.107, 0.4565, 0.7684], ["O", "4a", 0.2341, 0.784, 0.7474], ["O", "4a", 0.2419, 0.413, 0.9234], ["O", "4a", 0.2432, 0.8156, 0.1661]], "relaxed_in": "r²SCAN", "before_relaxation": {"source": "a measured one from the Crystallography Open Database", "space_group": "Pna2_1", "cell": {"a": 14.716, "b": 5.161, "c": 9.514}, "sites": [["Rb", "4a", 0.0937, 0.0111, 0], ["Na", "4a", 0.1456, 0.5406, 0.3317], ["Mg", "4a", 0.1838, 0.0072, 0.5867], ["P", "4a", 0.0536, 0.4877, 0.619], ["P", "4a", 0.2167, 0.5003, 0.7776], ["O", "4a", 0.0442, 0.5206, 0.1556], ["O", "4a", 0.0856, 0.7383, 0.5544], ["O", "4a", 0.0867, 0.2633, 0.5305], ["O", "4a", 0.1076, 0.461, 0.7702], ["O", "4a", 0.2347, 0.7845, 0.7472], ["O", "4a", 0.2414, 0.4205, 0.9247], ["O", "4a", 0.2433, 0.815, 0.17]]}}, "notes_on_the_results": {"notes": ["Through its 6 O, Na shares edges with 2 Mg and 2 P, and corners with 1 Mg and 2 P. Through its 5 O, Mg shares edges with 2 Na, and corners with 1 Na and 5 P. Through its 4 O, P1 shares an edge with 1 Na, and corners with 1 Na, 2 Mg and 1 P (P–O–P 120°). Through its 4 O, P2 shares an edge with 1 Na, and corners with 1 Na, 3 Mg and 1 P (P–O–P 120°). That count leaves out Rb.", "The formation energy is relative to bcc Rb, bcc Na, hcp Mg, black P (measured enthalpies usually start from red P or else from white P, which lies higher) and O₂ molecules.", "Another structure of this formula, in space group Cmc2_1, lies 6 meV per atom above the crystal.", "The relaxed crystal is itself among the listed phases, and the Materials Project or the COD lists a sample in its space group.", "No moments survive from a start with parallel spins.", "The band gap is direct, at Γ."]}, "run_times": {"relaxation_and_ground_state": ["The learned potential PET-MAD, first guess at the structure, which DFT may not use (48 atoms): 45 s on 4 vCPUs (AMD EPYC).", "r²SCAN single point, 2 runs (48 atoms): 18 s (16 k-points, spin-polarised) and 32 s (60 k-points) on 16 vCPUs.", "r²SCAN relaxation (48 atoms, 16 k-points, 6 steps): 25 s on 16 vCPUs (Intel Xeon).", "r²SCAN single point with band energies, 2 runs (48 atoms, 16 k-points): 14 s (bands at 4 k-points) and 81 s (bands at 36 k-points) on 16 vCPUs.", "Together these used 48 vCPU-minutes."]}}